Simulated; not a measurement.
{"formula": "Ti4FeN2", "space_group": "Cmcm", "property": "plasma frequency and Fermi velocity", "method": {"name": "r²SCAN", "program": "The DFT code and BoltzTraP2 26.3.1", "known_error": "In our tests on 28 metals, its plasma frequencies missed the measured ones by 13% in the median and were mostly too high, most of all in the magnets Fe and FeSn, at 1.7 and 2.6 times the measured."}, "notes": ["BoltzTraP2 interpolated the bands from 258 irreducible k-points. The sums over the Fermi surface are at 300 K, without spin–orbit coupling. The plasma frequency is Drude's, unscreened. All electrons are taken to have one mean free path λ, which isn't calculated. Correlations that make electrons heavier are left out."], "values": {"plasma_frequency_eV": 2.97, "rms_fermi_velocity_1e5_m_per_s": 3.01, "resistivity_times_mean_free_path_1e-16_ohm_m2": 17.7, "lowest_plasma_frequency_eV": 2.46, "highest_plasma_frequency_eV": 3.61, "resistivity_times_mean_free_path_along_best_axis_1e-16_ohm_m2": 12.3, "resistivity_times_mean_free_path_along_worst_axis_1e-16_ohm_m2": 23.9}, "structure": {"cell": {"a": 2.987, "b": 10.174, "c": 10.751}, "sites": [["Ti", "4a", 0, 0, 0], ["Ti", "4c", 0, 0.4297, 0.25], ["Ti", "8f", 0, 0.269, 0.6108], ["Fe", "4c", 0, 0.1101, 0.25], ["N", "8f", 0, 0.3661, 0.0588]], "relaxed_in": "r²SCAN", "starting_structure": "a calculated one from the Alexandria database"}, "ground_state": {"method": "r²SCAN", "program": "dft", "energy_above_hull_meV_per_atom": 58, "magnetic_order": "none"}, "notes_on_the_results": {"notes": ["The plasma frequency is 3.61 eV along a, 2.72 along c and 2.46 along b, with a root mean square of 2.97. On their own k-mesh, these sums have 0.44 states per eV and atom at the Fermi level.", "The resistivity times λ is 12.3 × 10⁻¹⁶ Ω m² along a, 21.6 along c and 23.9 along b, with a harmonic mean of 17.7."]}, "run_times": {"this_property": ["r²SCAN single point with band energies, 3 runs (14 atoms, 324 k-points): from 11 s (bands at 114 k-points) to 25 s (bands at 320 k-points) on 16 vCPUs (AMD EPYC), summing to 52 s.", "BoltzTraP2, band interpolation and Boltzmann transport, 2 runs (14 atoms, 7 bands): 3 s (114 irreducible k-points) and 4 s (258 irreducible k-points) on 4 vCPUs (AMD EPYC).", "Together these used 14 vCPU-minutes."]}}